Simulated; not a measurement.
{"formula": "Ba3YRh2O9", "space_group": "P-3m1", "property": "magnetocrystalline anisotropy and orbital moments", "method": {"name": "r²SCAN with spin–orbit coupling, by second variation with a local stand-in for r²SCAN's exchange–correlation kernel in the spins' response", "program": "dft", "known_error": "On 20 ferromagnetic metals in our tests, given their measured structures and orders, it had the measured easy direction for 15 and the anisotropy constant within a factor of two for 10, but another order can reverse its sign."}, "notes": ["These values belong to the calculated collinear order, which may well not be the real one, and another order would have others.", "The finest k-mesh has 1,944 points, with 120 empty bands and a smearing of 0.1 eV.", "An element's sites are numbered as they come in the structure.", "The remaining notes are on the crystal's structure and ground state.", "Without a U, r²SCAN can turn an insulating oxide or halide with moments into a metal.", "r²SCAN can give a metal moments that are too large, or that the real one lacks, and can choose the wrong order."], "caution": "The crystal's structure or ground state is in some doubt; see the notes after the results.", "structure": {"cell": {"a": 5.805, "c": 7.141}, "sites": [["Ba", "1a", 0, 0, 0], ["Ba", "2d", "1/3", "2/3", 0.3243], ["Y", "1b", 0, 0, 0.5], ["Rh", "2d", "1/3", "2/3", 0.8411], ["O", "3e", 0.5, 0, 0], ["O", "6i", 0.1769, 0.8231, 0.6813]], "relaxed_in": "r²SCAN", "starting_structure": "a calculated one from the Alexandria database"}, "values": {"anisotropy_constant_MJ_per_m3": null}, "ground_state": {"method": "r²SCAN", "program": "dft", "energy_above_hull_meV_per_atom": 11, "magnetic_order": "ferromagnetic"}, "notes_on_the_results": {"notes": ["None of the figures below is given as a value, since it is an oxide or a halide that comes out as a metal, which is often false and then spoils the anisotropy.", "Spin–orbit coupling is added to the collinear state by second variation. In r²SCAN the spin moments within atomic spheres are Rh 0.72, O1 0.22, O2 0.07 μB. The net spin moment gives μ₀M = 0.17 T.", "The easy axis comes out as c. Spins at right angles to it, along a, cost 0.374 meV per magnetic atom more, so K = 0.57 MJ/m³, to within about 0.05 from the k-points and their smearing.", "Orbital moments within atomic spheres, in second variation, with the spins along c and then along a, and positive where parallel to the atom's spin: Rh 0.062 and 0.057; O1 0.011 and 0.011; O2 0.004 and 0.004 μB.", "The remaining notes are on the crystal's structure and ground state.", "The Rh ions lie on a symmetry axis and, by a rough count from the net moment, may have their d level partly filled. Uniform strains that split it led to no clearly lower state, but no run started from a Jahn–Teller distortion that alternates from ion to ion. So r²SCAN could have missed a gap that needs such a distortion, or an order of the orbitals or charges.", "The ground state leaves out spin–orbit coupling, which is strong on Rh, and can change or remove the moments, and with them the order and any gap."]}, "run_times": {"this_property": ["r²SCAN single point with force-theorem magnetic anisotropy, 2 runs (15 atoms, 243 k-points, spin-polarised): 37 s and 1.7 min (1,944-point k-mesh for the non-self-consistent bands) on 16 vCPUs.", "pymatgen, Ewald sums of magnetic dipoles: 2 s on 4 vCPUs (AMD EPYC).", "Together these used 37 vCPU-minutes."]}}